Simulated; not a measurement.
{"formula": "InP", "space_group": "F-43m", "property": "point defect", "of": {"defect": "interstitial Si"}, "method": {"name": "r²SCAN+rVV10 supercell at one k-point, searched from several starting structures in PBEsol, corrected for its size, and set against HSE06's band edges, with the energies of the states that are stable or nearly so from a larger supercell of 128 atoms", "program": "VASP 6.6.1, with our DFT code for the band edges and the permittivity, and pydefect 0.10.1 for the correction", "known_error": "This sort of defect wasn't checked systematically, but donors' levels deeper than 0.1 eV were 0.4 eV from measured ones on average, and anion vacancies' 0.6 eV; formation energies were 0.5 eV off for Schottky and Frenkel pairs, nearly all in halides, and a like calculation of neutral oxygen vacancies was 0.8 eV off; those tests had no larger supercell."}, "notes": ["Charges from +4 to −2 were calculated, in a supercell of 54 atoms whose images lie 12.5 Å apart. There, at one mean-value k-point, away from Γ, VASP relaxed 31 defect structures with PBEsol, and then, with r²SCAN+rVV10, the best at each charge that the defect held. A relaxation stops, often at its first step in the second functional, once it is predicted to gain under 4 meV more in the first or 8 meV in the second, and that gain is counted. One that runs out of steps may have up to 50 meV left. The size correction (after Kumagai and Oba) uses a static permittivity of 12.5."], "caution": "Some of these results are doubtful; see the notes after them.", "values": {"host_band_gap_eV": 1.42, "stable_charges": [2, 0], "transition_levels": [{"charges": "+2/0", "above_valence_band_eV": 1.19, "below_conduction_band_eV": 0.22}], "formation_energy_with_fermi_level_at_valence_band_top_eV": {"+2": 1.49, "0": 3.88, "-1": 5.62, "-2": 7.24}, "formation_energy_with_fermi_level_in_mid_gap_eV": 2.91, "growth_for_these_energies": {"favours_the_defect": "most", "chemical_potentials_from_elements_at_0_K_eV": {"Si": 0.0}, "in_equilibrium_with": ["elemental Si"]}}, "structure": {"cell": {"a": 5.886}, "sites": [["In", "4a", 0, 0, 0], ["P", "4c", 0.25, 0.25, 0.25]], "relaxed_in": "r²SCAN+rVV10", "starting_structure": "a measured one from the Crystallography Open Database"}, "ground_state": {"method": "r²SCAN+rVV10", "program": "our DFT code", "energy_above_hull_meV_per_atom": 0, "magnetic_order": "none"}, "notes_on_the_results": {"notes": ["Aligned by the mean electrostatic potential, HSE06's valence-band top lies 0.23 eV below r²SCAN+rVV10's, and its conduction-band bottom 0.12 eV above r²SCAN+rVV10's, whose gap is 1.06 eV with the supercell's settings. Unless it is said below, a deep level stays put while those edges move, so its depth changes by that edge's shift.", "With r²SCAN+rVV10, VASP also relaxed the states that are stable or nearly so in a larger supercell, of 128 atoms whose images lie 16.6 Å apart, and corrected them likewise. That changed their energies by +0.08 eV at +2, +0.17 eV at +1 and +0.06 eV at 0. The results include those changes, while the structures and any other state's energy are the first cell's. Counting from the valence-band top, the first cell alone gave (+2/0) at 1.20 eV.", "The level (+2/0) takes more than one electron at once (negative U), and there the charge +1 lies 0.19 eV higher by a hydrogen-like estimate. No negative state was found to be stable in the gap (though the crossing (0/−1) lies only 0.33 eV inside the conduction band).", "At a charge of +2, it has 4 P at 2.40 to 2.45 Å. At a charge of 0, it has 1 P at 2.27 Å and 4 In at 2.53 to 2.69 Å, and one P atom has moved 2.4 Å away from it.", "At a charge of −2 it or the atoms near it can rearrange, but the best such structure that was found misses being stable by 0.54 eV where it comes nearest: it has 1 P at 2.15 Å and 3 In at 2.50 Å, and one P atom has moved 2.1 Å away from it.", "Only its likeliest places were calculated, so a lower one may have been missed. At a charge of 0 it has pushed one P so far that it may have taken that atom's site, and left that atom as the interstitial. The two may then cost less apart. Only the nearest neighbours are listed, so longer bonds may be left out.", "The functionals r²SCAN+rVV10, HSE06 and DD-RSH-CAM agree that this defect can turn positive (a donor level), and that it is stable at a charge of +2 and 0. A level counts here however deep it is, and needn't dope the crystal. Further charges may be stable in HSE06 and DD-RSH-CAM. The one level that can be compared is (+2/0): r²SCAN+rVV10, HSE06 and DD-RSH-CAM put it 84%, 92% and 97% of the way up their gaps, and differ by 13% of the gap. These results aren't independent: each hybrid starts from r²SCAN+rVV10's structures and spins and tries no other charge, and r²SCAN+rVV10 takes HSE06's band edges.", "Across a series of dopants between the atoms in this crystal, r²SCAN+rVV10, HSE06 and DD-RSH-CAM agree on the trend of the levels that all three give as values. Among 13 dopants, 31 pairs of those levels have the same charges and lie at least 5% of the gap apart in some functional, and all three put 31 of these pairs in the same order. That leaves out any level that one of them doesn't settle, on which they may agree less. On whether a dopant can turn positive, negative, both or neither anywhere in the gap, they agree for 12 of the 13 whose stable charges all three give.", "The remaining notes are on the crystal's structure and ground state.", "At its size, the gap in r²SCAN+rVV10 is typically 20 to 40% too narrow, by our tests, and can be under half the real one."]}, "run_times": {"this_property": ["Our DFT code, r²SCAN single point, 2 runs (2 atoms): 2 s (6×6×6 k-mesh) and 3 s (9×9×9 k-mesh) on 4 vCPUs (Intel Xeon).", "Our DFT code, r²SCAN single point with band energies, 3 runs (2 atoms): from 4 s (7×7×7 k-mesh, bands at 4 k-points) to 7 s (6×6×6 k-mesh, bands at 45 k-points) on 4 vCPUs, summing to 17 s.", "Our DFT code, HSE06 single point with band energies (2 atoms, 7×7×7 k-mesh, bands at 2 k-points): 11 s on 16 vCPUs (AMD EPYC).", "Our DFT code, r²SCAN DFPT Γ-point phonons, permittivity and Born charges with their ground state (2 atoms, 432 k-points, 2,000-point k-mesh for the density and further k-points of its own for the field's response): 14 s on 4 vCPUs (AMD EPYC).", "pydefect, finite-size charge corrections, 29 runs: 1 to 3 s each on 4 vCPUs (AMD EPYC), summing to 59 s.", "Its runs, timed or not, include those on the perfect crystal, and any on an element, but not those behind its hull of competing phases."]}}